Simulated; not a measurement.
{"formula": "CrCoZn2", "space_group": "P4mm", "property": "magnetic ground state among collinear orders", "method": {"name": "r²SCAN", "program": "dft", "known_error": "On metals of V to Ni other than oxides and halides in our tests, it told rightly whether a magnet has a net moment or is an antiferromagnet in 82 of 96, made strong magnets' net moments 14% too large on average, and gave moments to 13 of 22 that have no magnetic order. Its competing phases and elements may have used any of our builds. Put on one zero, their energies agreed within 0.13 meV per atom in nine of ten, but about one magnetic run in fifty ended in another state."}, "notes": ["The moments are spins alone, and a site's is that within a sphere whose radius is about 0.4 of its atom's shortest bond.", "r²SCAN puts the magnetic metals Cr, Fe and Co too low in energy beside many of their compounds, so one that has been made can seem unstable, most of all where that element is among its competing phases.", "Plain r²SCAN's moments in the antiferromagnetic metals that we tested were about right where the measured ones are large, but 1 to 2 μB too high where those are about 2 μB or less. Plain r²SCAN also gives moments, small or large, to many metals that have no magnetic order."], "caution": "Some of these results are doubtful; see the notes after them.", "structure": {"cell": {"a": 2.756, "c": 6.754}, "sites": [["Cr", "1a", 0, 0, 0], ["Co", "1b", 0.5, 0.5, 0.23], ["Zn", "1a", 0, 0, 0.4592], ["Zn", "1b", 0.5, 0.5, 0.7283]], "relaxed_in": "r²SCAN", "starting_structure": "a calculated one from the Alexandria database"}, "values": {"magnetic_order": "antiferromagnetic", "kind_of_order_is_decided_in_this_method": true, "net_moment_μB_per_formula_unit": 0.0, "site_moments_μB": {"Cr": [2.69, -2.69], "Co": [1.31, -1.31]}, "list_of_orders": [{"order": "the ground state's order (spins opposed in half of the Co–Cr pairs at 2.49 Å, all of the Cr–Cr pairs at 2.76 Å, all of the Co–Co pairs at 2.76 Å and all of the Cr–Cr pairs at 6.75 Å)", "energy_meV_per_magnetic_atom": -212}, {"order": "spins opposed in half of the Co–Cr pairs at 2.49 Å, all of the Cr–Cr pairs at 2.76 Å, all of the Co–Co pairs at 2.76 Å and none of the Cr–Cr pairs at 6.75 Å", "energy_meV_per_magnetic_atom": -195}, {"order": "spins opposed in half of the Co–Cr pairs at 2.49 Å, all of the Cr–Cr pairs at 2.76 Å, none of the Co–Co pairs at 2.76 Å and all of the Cr–Cr pairs at 6.75 Å", "energy_meV_per_magnetic_atom": -181}, {"order": "spins opposed in all of the Co–Cr pairs at 2.49 Å, none of the Cr–Cr pairs at 2.76 Å, none of the Co–Co pairs at 2.76 Å and all of the Cr–Cr pairs at 6.75 Å", "energy_meV_per_magnetic_atom": -27}, {"order": "Co opposed to Cr (spins opposed in all of the Co–Cr pairs at 2.49 Å, none of the Cr–Cr pairs at 2.76 Å, none of the Co–Co pairs at 2.76 Å and none of the Cr–Cr pairs at 6.75 Å)", "energy_meV_per_magnetic_atom": -15.9}, {"order": "parallel spins (0.9 μB on Co)", "energy_meV_per_magnetic_atom": 0}]}, "ground_state": {"method": "r²SCAN", "program": "dft", "energy_above_hull_meV_per_atom": 146}, "notes_on_the_results": {"notes": ["By their coarse meshes of k-points, the list's energies can be several meV off.", "Spins are opposed in half of the Co–Cr pairs at 2.49 Å and in all of the Co–Co pairs at 2.76 Å. The spins form alternating (111) layers, 1.9 Å apart.", "This is the lowest state found from 22 collinear starts. The list's distances and energies, per Cr or Co atom, are from rougher runs with fewer k-points, on one structure close to the final one. With the two compared states relaxed and with the full k-points, this state lies 174 meV per Cr or Co atom below the state that parallel spins led to. Some spins of a parallel start turned over by themselves, so there is no relaxed parallel state to compare with. The list leaves out further states, from −103 up.", "In its magnetic order, a distortion strains the crystal by up to 0.2%, which is averaged out in the structure that is given."]}}